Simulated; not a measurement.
{"formula": "Ca10Al6Ge9", "space_group": "R-3m", "property": "surface energy and band edges", "of": {"face": "(1 0 -1 1)", "terminations": ["half a plane of Al, with Ca2Al2 at 0.32 Å beneath it as cut", "half a plane of Al, with 2 Ca at 0.27 Å beneath it as cut"]}, "method": {"name": "r²SCAN on a slab, with HSE06 for the band edges that are marked so", "program": "dft", "known_error": "We haven't tested such a face's values against measurement."}, "notes": ["The surface stress is rough: in our test on one face of a metal, it went from 0.8 to 1.9 N/m with the mesh and the thickness.", "The cut leaves half of one plane on each side, and a face that ends in a whole plane can have very different values.", "The slab's two sides differ, so its energy and stress are their means, and any pair of numbers is in the order of the terminations.", "The slab is bare and stoichiometric. A learned potential (PET-OMat) chose its cut and starting positions, from which r²SCAN relaxed it, with its middle held. A reconstruction may have been missed."], "caution": "Some of these results are doubtful; see the notes after them.", "values": {"mean_surface_energy_J_per_m2": 0.9, "ionisation_energy_eV": null, "electron_affinity_eV": null, "mean_tensile_surface_stress_averaged_over_directions_N_per_m": 0.5, "outer_atoms_move_out_from_slab_middle_A": [{"Al": -0.18}, {"Al": -0.18}]}, "structure": {"cell": {"a": 13.879, "c": 21.024}, "sites": [["Ca", "3a", 0, 0, 0], ["Ca", "3b", 0, 0, 0.5], ["Ca", "18f", 0.2917, 0, 0], ["Ca", "18g", 0.2916, 0, 0.5], ["Ca", "18h", 0.098, 0.902, 0.2464], ["Al", "18h", 0.0705, 0.9295, 0.6445], ["Al", "18h", 0.096, 0.904, 0.8733], ["Ge", "18h", 0.1065, 0.8935, 0.0978], ["Ge", "18h", 0.1082, 0.8918, 0.4038], ["Ge", "18h", 0.1344, 0.8656, 0.7558]], "relaxed_in": "r²SCAN", "starting_structure": "a calculated one from the Materials Project", "slab": {"atoms": 200, "thickness_A": 20.9, "surface_cell": {"a": 10.65, "b": 21.29, "gamma": 81.4}}}, "ground_state": {"method": "r²SCAN", "program": "dft", "energy_above_hull_meV_per_atom": 0, "magnetic_order": "none"}, "notes_on_the_results": {"notes": ["Once relaxed, the slab seems to have an electric field inside, which tilts its levels from one face to the other. So its levels are unreliable, and aren't given as values.", "Relaxing forms new Al–Ge bonds of 2.66 Å in place of severed ones.", "It moves Al atoms by up to 1.2 Å, so the values are of a face that has rearranged, and may no longer end as it was cut.", "The slab has no gap, because its faces have states of their own or charge passes between them. Moments or a larger reconstruction could open a gap and lower the energy.", "The cut breaks 9.8 Ca–Ge (2.89 to 3.30 Å) and 3.6 Al–Ge (2.50 to 2.64 Å) bonds per nm², besides 10.3 Ca–Al (3.11 to 3.55 Å), 7.1 Ca–Ca (3.40 to 4.05 Å), 3.6 Ca–Ge (3.54 Å) and 1.8 Al–Al (2.93 Å) contacts, for the two new faces together.", "Another cut of this face, which the learned potential puts about as low or lower, wasn't calculated to the end or failed a check.", "The remaining notes are on the crystal's structure and ground state.", "In r²SCAN, a gap as narrow as this crystal's is often half the real one, or less."]}, "run_times": {"this_property": ["The learned potential PET-OMat, first guess at the structure, which DFT may not use (50 atoms): 8 s on 4 vCPUs (Intel Xeon).", "The learned potential PET-OMat, screening and relaxations of candidate slabs, 4 runs: from 94 s (at most 128 atoms, 1 face) to 4.2 min (at most 200 atoms, 7 faces) on 16 vCPUs, summing to 13 min.", "r²SCAN relaxation in a fixed cell, 6 runs (cell with vacuum): from 1.9 min (100 atoms, 6 k-points, 6 steps) to 7.7 min (100 atoms, 6 k-points, 8 steps) on 16 vCPUs, summing to 28 min.", "r²SCAN relaxation in a fixed cell (200 atoms, 8 k-points, cell with vacuum, 7 steps): 13 min on 32 vCPUs (Intel Xeon).", "r²SCAN single point, 17 runs: from 16 s (50 atoms, 36 k-points) to 7.3 min (100 atoms, 18 k-points, cell with vacuum) on 16 vCPUs, summing to 33 min.", "r²SCAN single point, 2 runs (200 atoms, 18 k-points, cell with vacuum): 10 to 16 min each on 32 vCPUs (Intel Xeon).", "r²SCAN single point with band energies, 3 runs: from 27 s (50 atoms, 3×3×3 k-mesh, bands at 1 k-point) to 5.0 min (150 atoms, 9 k-points, bands at 12 k-points, cell with vacuum) on 16 vCPUs, summing to 9.5 min.", "HSE06 single point with band energies (50 atoms, 9 k-points, bands at 2 k-points): 1.7 min on 32 vCPUs (Intel Xeon).", "HSE06 single point with band energies, 2 runs (50 atoms, 9 k-points, bands at 3 k-points): 56 to 75 s each on 32 vCPUs (AMD EPYC).", "HSE06 single point, 3 runs (100 atoms, cell with vacuum): from 3.0 min to 6.4 min (both of those: 2 k-points) on 16 vCPUs, summing to 14 min.", "Together these used 49 vCPU-hours.", "These runs were for 4 cuts of its faces together."]}}